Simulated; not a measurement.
{"formula": "C10H13N3O3", "space_group": "P2_1", "property": "relaxed structure and formation energy", "method": {"name": "r²SCAN+rVV10", "program": "dft", "known_error": "On molecular and organic crystals with hydrogen in our tests, none with a Hubbard U, it put 14 formation energies 0.1 eV per atom below their measured enthalpies, and made volumes 5% too small, on average. Its competing phases and elements may have used any of our builds. Put on one zero, their energies agreed within 0.13 meV per atom in nine of ten, but about one magnetic run in fifty ended in another state."}, "notes": ["The hull is built from a list of measured and predicted phases of these elements, in the same method. Most of those were relaxed by a learned potential and then loosely by DFT, which in a few left the potential's cell as it was.", "The formation energy leaves out zero-point energy, which matters with so much hydrogen, and in our tests those of compounds rich in N–H bonds lay 0.06 to 0.19 eV per atom below their measured enthalpies.", "The cohesive energy is relative to free atoms, and not to free molecules.", "An organic compound can lie far above the hull and still keep, since its bonds change only over high barriers.", "The groups are judged by their atoms' distances, and leave out bonds to metals.", "A label such as C1 counts that element's sites, in the structure's order.", "The formation energy is relative to graphite, H₂ molecules, O₂ molecules and N₂ molecules.", "Our list of phases has no other structure of this formula, so none was compared."], "caution": "Some of these results are doubtful; see the notes after them.", "structure": {"cell": {"a": 4.757, "b": 12.32, "c": 8.478, "beta": 96.3}, "sites": [["C", "2a", 0.0435, 0, 0.1782], ["C", "2a", 0.0404, 0.056, 0.035], ["C", "2a", 0.0489, 0.1447, 0.7011], ["C", "2a", 0.1553, 0.2077, 0.5679], ["C", "2a", 0.224, 0.9118, 0.2127], ["C", "2a", 0.2131, 0.0229, 0.9238], ["C", "2a", 0.2677, 0.2998, 0.1264], ["C", "2a", 0.3882, 0.8758, 0.0998], ["C", "2a", 0.3787, 0.9262, 0.9491], ["C", "2a", 0.4204, 0.8895, 0.6655], ["H", "2a", 0.0884, 0.6278, 0.9857], ["H", "2a", -0.0155, 0.2134, 0.4717], ["H", "2a", 0.1281, 0.2959, 0.2201], ["H", "2a", 0.1397, 0.318, 0.0151], ["H", "2a", 0.2271, 0.8698, 0.3248], ["H", "2a", 0.2103, 0.2903, 0.6077], ["H", "2a", 0.2019, 0.9165, 0.6479], ["H", "2a", 0.3421, 0.1705, 0.5265], ["H", "2a", 0.3687, 0.2205, 0.1187], ["H", "2a", 0.4302, 0.8073, 0.6182], ["H", "2a", 0.452, 0.092, 0.7606], ["H", "2a", 0.513, 0.8032, 0.1238], ["H", "2a", 0.5494, 0.9429, 0.5996], ["O", "2a", 0.1212, 0.4886, 0.578], ["O", "2a", 0.2008, 0.647, 0.2731], ["O", "2a", 0.2885, 0.616, 0.7387], ["N", "2a", 0.1319, 0.5368, 0.7069], ["N", "2a", 0.2506, 0.0874, 0.791], ["N", "2a", 0.4749, 0.3847, 0.1658]], "relaxed_in": "r²SCAN+rVV10", "before_relaxation": {"source": "a measured one from the Crystallography Open Database", "space_group": "P2_1", "cell": {"a": 4.786, "b": 13.03, "c": 8.727, "beta": 94.38}, "sites": [["C", "2a", 0.0549, 0, 0.1696], ["C", "2a", 0.0735, 0.0585, 0.038], ["C", "2a", 0.0984, 0.1456, 0.7154], ["C", "2a", 0.2085, 0.2052, 0.5866], ["C", "2a", 0.2093, 0.9107, 0.1919], ["C", "2a", 0.2389, 0.0262, 0.9263], ["C", "2a", 0.2844, 0.3072, 0.1471], ["C", "2a", 0.3663, 0.8766, 0.0785], ["C", "2a", 0.3801, 0.9297, 0.9391], ["C", "2a", 0.4021, 0.8933, 0.6648], ["H", "2a", 0.013, 0.6257, 0.967], ["H", "2a", 0.075, 0.2047, 0.497], ["H", "2a", 0.166, 0.2997, 0.23], ["H", "2a", 0.176, 0.3177, 0.052], ["H", "2a", 0.202, 0.8761, 0.286], ["H", "2a", 0.242, 0.2687, 0.621], ["H", "2a", 0.253, 0.9297, 0.649], ["H", "2a", 0.328, 0.1717, 0.549], ["H", "2a", 0.366, 0.2477, 0.139], ["H", "2a", 0.378, 0.8267, 0.632], ["H", "2a", 0.4621, 0.0951, 0.7783], ["H", "2a", 0.466, 0.8157, 0.087], ["H", "2a", 0.486, 0.9327, 0.605], ["O", "2a", 0.1281, 0.4844, 0.5963], ["O", "2a", 0.1482, 0.6488, 0.2585], ["O", "2a", 0.2532, 0.6145, 0.7347], ["N", "2a", 0.1198, 0.535, 0.713], ["N", "2a", 0.2912, 0.0905, 0.8017], ["N", "2a", 0.4731, 0.3931, 0.1783]]}}, "values": {"formation_energy_eV_per_atom": -0.181, "energy_above_hull_meV_per_atom": 283, "cohesive_energy_eV_per_atom": 4.68, "band_gap_eV": 1.83, "gap_is_direct": true, "least_direct_gap_eV": 1.83, "density_g_per_cm3": 1.5, "volume_Å3_per_atom": 8.52, "magnetic_order": "none", "covalent_groups_of_non_metals_per_formula_unit": {"C10H13N3O3": 1}, "dimensions_of_bonding": 0, "is_polar": true, "nearest_neighbours_Å": {"H–N": 1.02, "C–H": 1.08, "C–O": 1.23, "O–N": 1.24, "C–N": 1.36}, "neighbours": {"C1, C6 and C9": "2 C at 1.38 to 1.43 Å and 1 N at 1.36 to 1.42 Å", "C2, C5 and C8": "1 H at 1.08 Å and 2 C at 1.37 to 1.42 Å (C–C–C 119 to 122°)", "C3": "1 O at 1.23 Å, 1 N at 1.36 Å and 1 C at 1.50 Å", "C4": "3 H at 1.09 Å and 1 C at 1.50 Å", "C7 and C10": "3 H at 1.09 Å and 1 N at 1.45 to 1.46 Å", "H1, H2, H3, H4, H5, H6, H7, H8, H9, H10, H12 and H13": "1 C at 1.08 to 1.09 Å", "H11": "1 N at 1.02 Å, facing 1 O at 1.84 Å (N–H···O 161°)", "O1 and O3": "1 N at 1.24 Å", "O2": "1 C at 1.23 Å", "N1": "2 O at 1.24 Å (122° apart) and 1 C at 1.42 Å", "N2": "1 H at 1.02 Å and 2 C at 1.36 and 1.40 Å (C–N–C 127°)", "N3": "3 C (1 at 1.36, 1 at 1.45 and 1 at 1.46 Å)"}, "lowest_mixture_of_other_formulas": [{"formula": "NH3·H2O", "space_group": "Pbca", "share_of_atoms": 0.483, "formation_energy_eV_per_atom": -0.675}, {"formula": "C", "share_of_atoms": 0.328}, {"formula": "NH4CH2O2N", "space_group": "Ibam", "share_of_atoms": 0.19, "formation_energy_eV_per_atom": -0.731, "structure_is_from": "the Materials Project"}], "energy_above_that_mixture_meV_per_atom": 283}, "measured": ["The calculation began from the structure of COD 2010701 (Clark et al., Acta Crystallographica C, 2000, doi:10.1107/S0108270199014985)."], "notes_on_the_results": {"notes": ["DFT reaches this structure both by itself and after a learned potential has taken the relaxation's first steps. No distortion of lower symmetry was looked for, except any that an order of spins or orbitals brings, so the crystal may be unstable against one.", "Its volume ends 9% smaller than in the measured structure from which it began. The calculation leaves out thermal and zero-point expansion.", "The strongest bonds, judged by their lengths, form separate C₁₀H₁₃O₃N₃ groups, and the shortest contact between those is H–O at 1.84 Å. Between atoms other than H it is O–N at 2.82 Å.", "No moments survive from a start with parallel spins.", "The band gap is direct, at the zone-boundary point k = (0.5, 0, −0.5). The conduction bands are as low at a point near k = (0.48, 0.04, 0.25), to within 0.01 eV. Here k is in the reciprocal axes of the conventional cell.", "In our tests on crystals of molecules, so narrow a gap in r²SCAN+rVV10 was typically 25 to 40% narrower than HSE06's, which may itself be too narrow."]}, "run_times": {"relaxation_and_ground_state": ["The learned potential PET-MAD, first guess at the structure, which DFT may not use (58 atoms): 30 s on 4 vCPUs (Intel Xeon).", "r²SCAN+rVV10 single point, 2 runs (58 atoms, 20 k-points, spin-polarised): 20 to 22 s each on 16 vCPUs (AMD EPYC).", "r²SCAN+rVV10 relaxation, 3 runs (58 atoms): from 26 s (12 k-points, 14 steps) to 38 s (20 k-points, 15 steps) on 16 vCPUs, summing to 94 s.", "r²SCAN+rVV10 single point with band energies, 3 runs (58 atoms, 20 k-points): from 13 s (bands at 34 k-points) to 37 s (bands at 79 k-points) on 16 vCPUs, summing to 65 s.", "Together these used 56 vCPU-minutes."]}}